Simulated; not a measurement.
{"formula": "Cs5Au4I", "space_group": "P4/mmm", "property": "effective masses", "method": {"name": "r²SCAN without spin–orbit coupling or phonons, as the bare bands' conductivity masses, averaged over each edge's carriers at 300 K", "program": "The DFT code and BoltzTraP2 26.3.1", "known_error": "In our tests against HSE06 with spin–orbit coupling, r²SCAN's mean masses were 8% off for the electrons of 12 semiconductors and 13% off for the holes of nine, which were mostly too light."}, "notes": ["A carrier's mass is the harmonic mean over directions.", "The distance to the next band is the least at one k-point, among the states within 0.1 eV of the edge.", "Spin–orbit coupling on its heavy atoms can change the masses markedly.", "The remaining notes are on the crystal's structure and ground state.", "In an intermetallic compound, boride, carbide or silicide of a transition metal, the gap in r²SCAN can be too wide as well as too narrow."], "values": {"electron_mass_mₑ": 0.39, "electron_masses_by_direction_mₑ": {"in the ab plane": 0.27, "along c": 3.9}, "electron_density_of_states_mass_mₑ": 0.81, "effective_density_of_conduction_states_at_300_K_per_cm3": 1.8e+19, "conduction_bottom_at": "R", "distance_to_the_next_conduction_band_eV": 0.39, "hole_mass_mₑ": 0.4, "hole_masses_by_direction_mₑ": {"in the ab plane": 0.35, "along c": 0.55}, "hole_density_of_states_mass_mₑ": 0.36, "effective_density_of_valence_states_at_300_K_per_cm3": 5.5e+18, "valence_top_at": "M", "distance_to_the_next_valence_band_eV": 0.36}, "structure": {"cell": {"a": 4.361, "c": 21.632}, "sites": [["Cs", "1a", 0, 0, 0], ["Cs", "2g", 0, 0, 0.1942], ["Cs", "2g", 0, 0, 0.3902], ["Au", "2h", 0.5, 0.5, 0.0972], ["Au", "2h", 0.5, 0.5, 0.2903], ["I", "1d", 0.5, 0.5, 0.5]], "relaxed_in": "r²SCAN", "starting_structure": "a calculated one from the Alexandria database"}, "ground_state": {"method": "r²SCAN", "program": "dft", "energy_above_hull_meV_per_atom": 13, "magnetic_order": "none"}, "run_times": {"this_property": ["r²SCAN single point with band energies (10 atoms, 32 k-points, bands at 25 k-points): 10 s on 4 vCPUs (AMD EPYC).", "r²SCAN single point with band energies, 5 runs (10 atoms, 32 k-points): from 9 s (bands at 99 k-points) to 22 s (bands at 320 k-points) on 16 vCPUs, summing to 75 s.", "BoltzTraP2, band interpolation and Boltzmann transport (10 atoms, 4 bands, 465 irreducible k-points): 8 s on 4 vCPUs (AMD EPYC).", "Together these used 21 vCPU-minutes."]}}